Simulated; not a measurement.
{"material": "amorphous SiO₂/largely crystalline HfO₂ with an oxide layer of 75% La and 25% Lu", "family": "dipole layers between amorphous silica and largely crystalline hafnia", "design": {"dopant": "Lu", "codopant": "La", "share": 75}, "added_cations_1e14_per_cm2": {"La": 5.44, "Lu": 1.81}, "method": "Learned potentials made this structure. NEP89 quenched the two films, and PET-MAD relaxed them, and then, with every mass set to 25 u, melted the middle of the stack at 5000 K, held it at 3200 K for 4.5 ps, cooled it to 1400 K in 9 ps and then to 100 K, and relaxed it. r²SCAN at 500 eV (PAW, Γ point, dipole correction) then relaxed it for up to 12 steps, towards 0.12 eV/Å. Atoms tagged 0 stayed where the potentials put them, and those tagged 2 moved as one body. The undoped stacks' and crystalline oxides' values were calculated beforehand in the DFT code, with the same PAW files. A threshold shift is the vacuum step of a blank, which is the same stack with a layer of HfO₂, less this stack's.", "check_against_measurements": "This method missed its check: for six elements, differences between mean shifts were 0.32 V off, where 0.25 was allowed and predicting no change gives 0.44. That supports a large change's direction, and not its size. The other quantities are unchecked. No measured shift was compared for Lu.", "limits": "There is no silicon channel, gate metal or fixed charge, and the layer was put at the interface by hand. The potentials have no explicit long-range electrostatics. PET-MAD's energies favour large dipoles more than r²SCAN's do, so it probably exaggerates differences between layers. The slab's free faces can set its gap. The melt's height is fixed by an assumed volume for each oxide, which the added thickness mostly repeats.", "note": "This is one small glass. Its step scatters from glass to glass by 0.6 to 1.2 V, depending on the layer, so only the mean of many is a prediction. A state's shares are as the DFT code divides it among the atoms, and another division would give other shares.", "zero_of_the_shifts": "The blank only adds HfO₂ to HfO₂, which should shift nothing, yet its vacuum step lies 0.26 ± 0.05 V from that of the stack with no layer, for an unknown cause. So the zero of these shifts is unsure by about that much, and those from the blank were mostly more negative than the measured ones.", "threshold_shift_of_all_cells_V": {"mean": -0.518, "standard_error": 0.065, "cells": 128, "mean_from_the_stack_with_no_layer": -0.254}, "r2SCAN": {"vacuum_step_hafnia_less_silica_eV": -1.771, "slab_gap_eV": 4.093, "highest_filled_state_shares": {"O": 0.93, "Si": 0.0, "Hf": 0.03, "La": 0.01, "Lu": 0.03}, "lowest_empty_state_shares": {"O": 0.37, "Si": 0.0, "Hf": 0.63, "La": 0.0, "Lu": 0.0}, "threshold_shift_V": 0.681, "largest_force_left_eV_per_angstrom": 0.094, "dopants": {"La": {"effective_coordination_number": 5.96, "oxygen_bond_angstrom": 2.465, "share_of_its_oxygens_on_Si": 0.45, "share_of_its_oxygens_on_Hf": 0.55}, "Lu": {"effective_coordination_number": 4.36, "oxygen_bond_angstrom": 2.165, "share_of_its_oxygens_on_Si": 0.6, "share_of_its_oxygens_on_Hf": 0.3}}, "Si_O_Si_bridges": 42, "oxygens_on_one_Si": 12, "O_O_bonds": 0}, "structure_from_the_learned_potentials": {"cell_angstrom": [10.5, 10.5, 30.0], "elements": "O O O Si O O Si Si O O O O O O Si O O Si Si O O O Si O O Si Si Si Si O O O Si Si O O O O O O O O O Si O Si O O O O O O Si Si Si O Si O Si O Si O O Si O Si Si O O O O O O O Hf Hf O O O Hf O O O Hf O Hf Hf O O O O Hf O Hf O O Hf O Hf O Hf O O Hf O Hf O O O O O O Hf O O O O Hf Hf Hf O O O O O Hf O Hf O O O Hf Hf Hf O O Hf O Hf O O O O O O La La O La O Lu O La O Lu O O O O O La O O La", "tags": "01010100010011000111100111110000001010000111001100110011100000001111001121211112211112222111111121111222212212222111221122211112121121122122112111111111111111111111", "positions_angstrom": [[1.491, 1.993, 9.073], [2.576, 5.71, 12.54], [9.067, 2.102, 5.567], [2.015, 7.923, 14.974], [9.126, 8.83, 7.725], [4.525, 7.534, 12.866], [10.117, 4.784, 8.449], [3.852, 3.66, 6.736], [1.049, 8.034, 7.792], [5.279, 8.624, 10.269], [8.272, 7.332, 5.724], [5.706, 0.946, 8.294], [7.148, 2.122, 10.004], [0.426, 10.069, 9.365], [5.2, 6.271, 7.351], [8.322, 10.027, 5.53], [3.523, 3.583, 8.296], [0.864, 0.892, 10.164], [3.186, 4.314, 11.955], [9.936, 3.672, 12.46], [9.51, 6.16, 11.985], [2.605, 4.09, 5.824], [10.39, 8.672, 8.727], [2.01, 0.606, 11.334], [6.818, 9.136, 15.245], [9.66, 2.028, 12.414], [6.669, 9.038, 10.982], [9.14, 4.656, 11.429], [1.323, 4.971, 6.198], [8.034, 4.657, 5.921], [4.728, 7.453, 6.345], [4.507, 6.543, 8.798], [7.152, 0.854, 9.045], [3.943, 8.838, 6.641], [2.943, 7.664, 10.697], [4.949, 4.838, 6.646], [9.878, 4.609, 10.009], [9.481, 3.463, 7.745], [6.614, 1.457, 5.848], [8.233, 0.871, 7.826], [0.058, 4.29, 5.459], [7.406, 10.011, 9.922], [4.507, 1.05, 12.649], [4.034, 7.948, 9.495], [1.112, 4.947, 7.826], [1.286, 8.006, 6.179], [10.092, 1.549, 10.91], [2.44, 4.227, 10.492], [4.82, 10.1, 6.214], [6.773, 6.34, 7.612], [7.566, 4.433, 11.666], [10.024, 7.658, 9.916], [9.26, 3.594, 6.128], [5.319, 1.043, 6.704], [2.756, 2.969, 9.514], [2.02, 6.316, 15.313], [3.22, 1.571, 11.866], [9.29, 6.03, 7.809], [9.034, 8.709, 6.1], [0.013, 8.662, 5.451], [8.076, 6.075, 6.728], [2.578, 8.879, 5.79], [1.52, 6.485, 5.702], [8.101, 0.973, 6.203], [8.561, 8.662, 17.137], [3.04, 7.284, 12.305], [9.248, 7.656, 11.322], [2.028, 8.104, 13.309], [3.565, 8.89, 8.22], [4.25, 2.17, 6.308], [3.366, 8.469, 15.629], [8.095, 1.708, 12.728], [6.849, 5.397, 23.843], [5.536, 2.095, 18.626], [4.137, 5.634, 23.943], [2.654, 8.959, 19.902], [4.232, 7.641, 19.979], [2.016, 7.102, 20.814], [7.839, 2.949, 17.514], [4.253, 1.732, 23.982], [8.161, 0.283, 23.985], [3.206, 3.367, 17.298], [9.742, 8.776, 12.298], [9.102, 9.898, 20.299], [9.192, 0.742, 15.835], [6.918, 7.325, 23.156], [1.355, 3.59, 22.373], [5.215, 7.347, 24.376], [10.434, 3.515, 23.962], [9.838, 6.192, 16.723], [0.549, 8.436, 15.493], [9.397, 4.227, 17.401], [2.467, 5.708, 18.507], [0.941, 0.665, 18.415], [8.38, 1.058, 21.555], [7.19, 3.992, 20.646], [9.511, 9.105, 23.778], [5.89, 6.046, 15.327], [6.493, 3.824, 18.811], [5.092, 0.763, 16.204], [1.791, 3.752, 18.698], [7.977, 8.083, 24.549], [8.264, 6.207, 22.012], [9.127, 5.134, 23.536], [5.644, 1.981, 22.549], [5.876, 8.482, 19.282], [2.667, 2.141, 22.9], [4.847, 5.422, 22.128], [10.055, 3.846, 15.473], [2.283, 5.047, 23.38], [2.932, 0.024, 24.142], [8.436, 9.038, 22.067], [6.339, 3.903, 22.394], [2.339, 1.802, 19.244], [3.241, 9.617, 21.774], [0.92, 10.2, 20.461], [10.21, 6.794, 24.022], [4.126, 8.961, 23.612], [3.89, 1.398, 17.658], [7.27, 7.408, 16.109], [4.584, 3.682, 24.457], [5.445, 0.042, 24.102], [7.972, 3.322, 23.441], [7.172, 10.001, 19.671], [9.662, 7.89, 19.547], [8.771, 6.133, 20.014], [4.974, 5.09, 18.911], [9.338, 1.826, 23.319], [10.306, 4.789, 19.122], [0.159, 0.377, 23.93], [7.044, 7.155, 20.032], [10.33, 7.978, 17.433], [6.781, 0.142, 22.476], [3.57, 5.756, 20.205], [6.6, 9.577, 12.486], [2.83, 7.375, 23.838], [1.64, 0.245, 22.409], [4.81, 4.318, 12.097], [1.246, 6.852, 22.631], [5.751, 8.796, 22.209], [0.336, 1.907, 21.872], [0.015, 5.198, 21.944], [0.788, 8.821, 22.745], [4.039, 10.023, 18.873], [7.601, 7.647, 11.092], [7.406, 0.615, 17.276], [4.817, 9.823, 14.347], [0.308, 2.654, 17.726], [3.99, 6.067, 16.708], [7.853, 5.387, 18.274], [0.394, 1.87, 15.511], [3.842, 2.121, 10.43], [6.378, 6.163, 13.029], [2.636, 2.913, 12.661], [6.313, 2.562, 11.759], [5.75, 7.765, 17.466], [2.411, 4.122, 20.663], [9.476, 0.423, 18.659], [0.054, 1.271, 13.505], [1.378, 9.066, 18.24], [8.725, 9.927, 13.937], [1.966, 0.836, 16.687], [8.266, 6.912, 14.391], [10.375, 5.804, 14.385]]}, "structure_after_r2SCAN": {"cell_angstrom": [10.5, 10.5, 30.0], "elements": "O O O Si O O Si Si O O O O O O Si O O Si Si O O O Si O O Si Si Si Si O O O Si Si O O O O O O O O O Si O Si O O O O O O Si Si Si O Si O Si O Si O O Si O Si Si O O O O O O O Hf Hf O O O Hf O O O Hf O Hf Hf O O O O Hf O Hf O O Hf O Hf O Hf O O Hf O Hf O O O O O O Hf O O O O Hf Hf Hf O O O O O Hf O Hf O O O Hf Hf Hf O O Hf O Hf O O O O O O La La O La O Lu O La O Lu O O O O O La O O La", "tags": "01010100010011000111100111110000001010000111001100110011100000001111001121211112211112222111111121111222212212222111221122211112121121122122112111111111111111111111", "positions_angstrom": [[1.491, 1.993, 9.073], [2.473, 5.711, 12.512], [9.067, 2.102, 5.567], [1.896, 7.849, 14.97], [9.126, 8.83, 7.725], [4.409, 7.538, 12.876], [10.117, 4.784, 8.449], [3.852, 3.66, 6.736], [1.049, 8.034, 7.792], [5.238, 8.617, 10.279], [8.272, 7.332, 5.724], [5.706, 0.946, 8.294], [7.142, 2.135, 9.985], [0.415, 10.074, 9.356], [5.2, 6.271, 7.351], [8.322, 10.027, 5.53], [3.523, 3.583, 8.296], [0.835, 0.902, 10.155], [3.117, 4.326, 11.945], [9.852, 3.668, 12.438], [9.449, 6.166, 11.965], [2.605, 4.09, 5.824], [10.39, 8.672, 8.727], [1.974, 0.618, 11.33], [6.717, 9.265, 15.303], [9.579, 2.022, 12.372], [6.638, 9.03, 10.965], [9.086, 4.662, 11.4], [1.323, 4.971, 6.198], [8.034, 4.657, 5.921], [4.728, 7.453, 6.345], [4.507, 6.543, 8.798], [7.152, 0.854, 9.045], [3.943, 8.838, 6.641], [2.888, 7.665, 10.682], [4.949, 4.838, 6.646], [9.868, 4.606, 10.005], [9.481, 3.463, 7.745], [6.614, 1.457, 5.848], [8.233, 0.871, 7.826], [0.058, 4.29, 5.459], [7.383, 10.017, 9.927], [4.453, 1.049, 12.667], [4.002, 7.94, 9.494], [1.112, 4.947, 7.826], [1.286, 8.006, 6.179], [10.042, 1.55, 10.876], [2.407, 4.23, 10.469], [4.82, 10.1, 6.214], [6.773, 6.34, 7.612], [7.504, 4.462, 11.611], [10.022, 7.648, 9.905], [9.26, 3.594, 6.128], [5.319, 1.043, 6.704], [2.747, 2.97, 9.509], [1.894, 6.232, 15.27], [3.179, 1.581, 11.868], [9.29, 6.03, 7.809], [9.034, 8.709, 6.1], [0.013, 8.662, 5.451], [8.076, 6.075, 6.728], [2.578, 8.879, 5.79], [1.52, 6.485, 5.702], [8.101, 0.973, 6.203], [8.509, 8.822, 17.087], [2.935, 7.279, 12.291], [9.21, 7.665, 11.29], [1.908, 8.076, 13.308], [3.565, 8.89, 8.22], [4.25, 2.17, 6.308], [3.234, 8.407, 15.634], [8.011, 1.719, 12.68], [6.504, 5.485, 23.794], [5.247, 2.108, 18.608], [3.792, 5.722, 23.894], [2.353, 9.036, 19.858], [3.921, 7.706, 19.849], [1.727, 7.184, 20.785], [7.523, 3.025, 17.42], [3.908, 1.82, 23.934], [7.816, 0.371, 23.936], [2.957, 3.43, 17.227], [9.692, 8.798, 12.256], [8.773, 9.959, 20.234], [9.029, 0.853, 15.798], [6.573, 7.413, 23.108], [1.01, 3.678, 22.325], [4.87, 7.435, 24.327], [10.09, 3.603, 23.914], [9.167, 6.319, 16.548], [0.405, 8.282, 15.502], [9.064, 4.309, 17.318], [2.233, 5.814, 18.403], [0.614, 0.771, 18.383], [8.027, 1.134, 21.511], [6.898, 4.006, 20.636], [9.166, 9.193, 23.73], [5.891, 6.051, 15.296], [6.211, 3.82, 18.801], [4.82, 0.802, 16.165], [1.527, 3.844, 18.588], [7.632, 8.171, 24.501], [7.919, 6.295, 21.963], [8.782, 5.222, 23.488], [5.299, 2.069, 22.501], [5.602, 8.509, 19.184], [2.322, 2.229, 22.852], [4.502, 5.509, 22.08], [9.83, 3.98, 15.438], [1.938, 5.135, 23.331], [2.587, 0.112, 24.094], [8.091, 9.126, 22.019], [5.994, 3.991, 22.346], [2.018, 1.905, 19.197], [2.909, 9.711, 21.723], [0.606, 10.287, 20.412], [9.865, 6.882, 23.974], [3.781, 9.049, 23.564], [3.623, 1.419, 17.619], [7.232, 7.425, 16.066], [4.239, 3.77, 24.409], [5.1, 0.13, 24.054], [7.627, 3.409, 23.392], [6.891, 10.026, 19.534], [9.363, 7.928, 19.52], [8.467, 6.174, 20.001], [4.697, 5.094, 18.907], [8.993, 1.914, 23.271], [10.078, 5.029, 18.922], [-0.186, 0.465, 23.881], [6.752, 7.232, 20.013], [10.118, 7.927, 17.48], [6.436, 0.229, 22.428], [3.26, 5.834, 20.14], [6.543, 9.526, 12.481], [2.485, 7.463, 23.79], [1.295, 0.333, 22.36], [4.739, 4.359, 12.096], [0.902, 6.94, 22.582], [5.407, 8.884, 22.161], [-0.01, 2.0, 21.824], [-0.346, 5.282, 21.867], [0.444, 8.909, 22.697], [3.723, 10.095, 18.814], [7.573, 7.647, 11.024], [7.188, 0.654, 17.178], [4.718, 9.795, 14.34], [0.009, 2.768, 17.682], [3.892, 6.025, 16.647], [7.547, 5.391, 18.332], [0.206, 1.99, 15.467], [3.831, 2.133, 10.443], [6.292, 6.211, 12.96], [2.589, 2.923, 12.652], [6.251, 2.6, 11.714], [5.651, 7.775, 17.391], [2.05, 4.231, 20.591], [9.151, 0.632, 18.712], [-0.035, 1.28, 13.48], [1.056, 9.15, 18.214], [8.637, 9.889, 13.934], [1.686, 0.899, 16.673], [8.109, 7.192, 14.222], [10.179, 5.918, 14.34]]}, "run_times": ["melt and quench of 2 cells with the learned potential PET-MAD, 64 runs (164 atoms): 2,238 to 6,788 s each on 4 vCPUs (AMD EPYC, Intel Xeon).", "r²SCAN relaxation, 128 runs (164 atoms): 142 to 1,430 s each on 16 vCPUs (AMD EPYC, Intel Xeon).", "HSE06 single point, 4 runs (164 atoms): 454 to 847 s each on 16 vCPUs (AMD EPYC, Intel Xeon)."]}